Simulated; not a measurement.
{"formula": "NaInSe2", "space_group": "R-3m", "property": "quasiparticle band gap", "method": {"name": "G₀W₀ from r²SCAN, without phonons or spin–orbit coupling, but for the values that name the coupling", "program": "dft", "known_error": "In our tests on 16 semiconductors with heavy atoms, none an oxide, G₀W₀ from r²SCAN missed the measured band gap by 0.2 eV on average without spin–orbit coupling, and by 0.13 with it."}, "notes": ["For the gap with spin–orbit coupling, each band edge is moved as the coupling moves it in r²SCAN.", "The DFT code gives the quasiparticle levels, and our own scripts extrapolate them in plane waves and k-points and interpolate them onto a denser mesh of k-points.", "Coordinates of k are in the reciprocal axes of the conventional cell."], "structure": {"cell": {"a": 3.997, "c": 20.886}, "sites": [["Na", "3a", 0, 0, 0], ["In", "3b", 0, 0, 0.5], ["Se", "6c", 0, 0, 0.2405]], "relaxed_in": "r²SCAN", "starting_structure": "a measured one from the Crystallography Open Database"}, "values": {"band_gap_eV": 2.27, "gap_type": "indirect", "valence_top_at": "near k = (0, 0.13, 1.04)", "conduction_bottom_at": "zone-boundary point k = (0, 0.5, 1)", "least_direct_gap_eV": 2.46, "least_direct_gap_at": "Γ", "numerical_error_eV": 0.06, "quasiparticle_weight_at_valence_top": 0.76, "quasiparticle_weight_at_conduction_bottom": 0.8, "gap_between_the_same_states_in_r²SCAN_eV": 1.49, "gap_between_the_same_states_with_bare_exchange_eV": 7.0, "band_gap_with_spin_orbit_eV": 2.23, "valence_top_with_spin_orbit_at": "zone-boundary point k = (0, 0, 1.5)", "least_direct_gap_with_spin_orbit_eV": 2.34}, "ground_state": {"method": "r²SCAN", "program": "dft", "energy_above_hull_meV_per_atom": 0, "band_gap_eV": 1.49, "magnetic_order": "none"}, "notes_on_the_results": {"notes": ["On 108 k-points, with the screening and the empty bands cut off at 100 eV, G₀W₀'s gap is an unconverged 2.07 eV. Extrapolating the mesh, from 49 and 108 points, changes that by +0.04 eV. Extrapolating the basis, by runs with harder PAW files and cutoffs of up to 400 eV on a coarser mesh, and by a remainder that is fitted to higher cutoffs in small cells, changes it by +0.17 eV. An edge lies between the mesh's points, where the correction is interpolated. The numerical error is about ±0.06 eV, mostly from the basis."]}, "run_times": {"this_property": ["G₀W₀@r²SCAN quasiparticle energies with their ground state, 6 runs (4 atoms): from 8 s (4 k-points, 246 bands, 100 eV screening cutoff) to 45 s (4 k-points, 1,781 bands, 400 eV screening cutoff) on 4 vCPUs (Intel Xeon), summing to 2.0 min.", "r²SCAN single point with band energies, 2 runs (4 atoms, 108 k-points): 5 s (bands at 1 k-point) and 6 s (bands at 21 k-points) on 4 vCPUs.", "r²SCAN+SOC single point with band energies (4 atoms, 108 k-points, with a search for the band edges over many further k-points): 6 s on 16 vCPUs (Intel Xeon).", "Together these used 10 vCPU-minutes."]}}